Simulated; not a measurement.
{"formula": "Ti3V3Ge5", "space_group": "C2/m", "property": "magnetic ground state among collinear orders", "method": {"name": "r²SCAN", "program": "dft", "known_error": "On metals of V to Ni other than oxides and halides in our tests, it told rightly whether a magnet has a net moment or is an antiferromagnet in 82 of 96, made strong magnets' net moments 14% too large on average, and gave moments to 13 of 22 that have no magnetic order. Its competing phases and elements may have used any of our builds. Put on one zero, their energies agreed within 0.13 meV per atom in nine of ten, but about one magnetic run in fifty ended in another state."}, "notes": ["The moments are spins alone, and a site's is that within a sphere whose radius is about 0.4 of its atom's shortest bond.", "A label such as Ti3 counts that element's sites, in the structure's order.", "Plain r²SCAN's moments in the antiferromagnetic metals that we tested were about right where the measured ones are large, but 1 to 2 μB too high where those are about 2 μB or less. Plain r²SCAN also gives moments, small or large, to many metals that have no magnetic order."], "caution": "Some of these results are doubtful; see the notes after them.", "structure": {"cell": {"a": 18.237, "b": 5.054, "c": 7.783, "beta": 115.07}, "sites": [["Ti", "4i", 0.0654, 0, 0.8071], ["Ti", "4i", 0.1434, 0, 0.2523], ["Ti", "4i", 0.3572, 0, 0.9679], ["V", "4i", 0.4354, 0, 0.6782], ["V", "8j", 0.1909, 0.2488, 0.6915], ["Ge", "4g", 0, 0.253, 0], ["Ge", "4i", 0.0686, 0, 0.4713], ["Ge", "4i", 0.2145, 0, 0.012], ["Ge", "4i", 0.2876, 0, 0.5848], ["Ge", "4i", 0.433, 0, 0.3409]], "relaxed_in": "r²SCAN", "starting_structure": "a calculated one from the Materials Project"}, "values": {"magnetic_order": "antiferromagnetic", "kind_of_order_is_decided_in_this_method": true, "net_moment_μB_per_formula_unit": 0.0, "site_moments_μB": {"Ti3": [0.16, -0.16], "V1": [0.94, -0.94], "V2": [0.14, -0.14, 0.08, -0.08]}, "list_of_orders": [{"order": "the ground state's order (spins opposed in none of the V1–V1 pairs at 4.34 Å, all at 5.05 Å, half at 6.62 Å and all at 6.66 Å)", "energy_meV_per_magnetic_atom": -13.4}, {"order": "spins opposed in all of the V1–V1 pairs at 4.34 Å, none at 5.05 Å, all at 6.62 Å and all at 6.66 Å (0.4 μB on only 1/3 of the V)", "energy_meV_per_magnetic_atom": -0.5}, {"order": "spins opposed in all of the V2–V2 pairs at 2.51 Å (0.3 μB on only 2/3 of the V)", "energy_meV_per_magnetic_atom": -0.5}, {"order": "no moments", "energy_meV_per_magnetic_atom": 0}]}, "ground_state": {"method": "r²SCAN", "program": "dft", "energy_above_hull_meV_per_atom": 0}, "notes_on_the_results": {"notes": ["By their coarse meshes of k-points, the list's energies can be several meV off.", "Spins are parallel out to 4.54 Å, and opposed in all of the V1–V1 pairs at 5.05 Å and in half at 6.63 Å. Only some starts reach its moments, and DFT often gives such a metal moments that the real one lacks, so this one's may not be real.", "This is the lowest state found from 15 collinear starts. The list's distances and energies, per magnetic atom, are from rougher runs with fewer k-points, on the structure relaxed from parallel spins. With the two compared states relaxed and with the full k-points, this state lies 14.9 meV per magnetic atom below the state without moments. The atoms that count as magnetic here are 1/3 of the V."]}}